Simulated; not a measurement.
{"series": "CH3CH(CH3)NH2*, on the clean faces of conductors", "what_changes": "the face", "about": "These values are gathered from the members' own records, and the series may have further members that aren't given here. A pair of members is compared in the methods that have both. The methods disagree on it if two put it in opposite orders, each by more than any stated margin, and it's otherwise too close to tell if one is within that margin. Signs are counted likewise. A percentage is null where the mean size is within the margin. Agreement between methods doesn't show that they're right.", "quantities": [{"quantity": "the energy of CH3CH(CH3)NH2(g) → CH3CH(CH3)NH2*, in eV", "methods_and_checks": ["Plane-wave PAW DFT. rev-vdW-DF2 made the structures and vibrations, from starts that learned potentials proposed, and r²SCAN+rVV10, optB88-vdW and RPBE are single points on those structures. optB88-vdW is close kin to rev-vdW-DF2, so their agreement shows little, and RPBE has no dispersion, so it binds large fragments too weakly. A star marks what is adsorbed. Each fragment is alone in its cell on a clean face, where a film that grows is crowded and rough. Energies are electronic, with no zero-point energy unless they say so. Against 9 binding energies of H, O and small molecules on Ru, Rh and Ir, derived from measurements, the mean absolute error was 0.33 eV (29% of the mean size) in rev-vdW-DF2, 0.49 (43%) in r²SCAN+rVV10, 0.33 (29%) in optB88-vdW and 0.29 (25%) in RPBE. In rev-vdW-DF2, all of them were too strong. RPBE's error is mostly that of NH₃ and two alkanes, which it binds too weakly or not at all. In rev-vdW-DF2, 7 differences between them of over 0.2 eV (0.61 on average) were 25% off, and 100% had the right sign. So rev-vdW-DF2 missed our pass mark (0.2 eV and 25%, with differences under 50% off and 85% right in sign). Trends between faces are barely tested. No measured case had a halogen, a precursor or a large ligand, or was on Mo or a compound."], "members": [{"member": "CoSi₂(110)", "rev-vdW-DF2": -1.28, "r²SCAN+rVV10": -1.41, "optB88-vdW": -1.35, "RPBE": -0.56}, {"member": "CoSi₂(111)", "rev-vdW-DF2": -1.24, "r²SCAN+rVV10": -1.47, "optB88-vdW": -1.26, "RPBE": -0.47}, {"member": "NiAl(100)", "rev-vdW-DF2": -1.51, "r²SCAN+rVV10": -1.62, "optB88-vdW": -1.56, "RPBE": -0.82}, {"member": "NiAl(110)", "rev-vdW-DF2": -1.15, "r²SCAN+rVV10": -1.26, "optB88-vdW": -1.2, "RPBE": -0.41}, {"member": "NiSi(010)", "rev-vdW-DF2": -1.54, "r²SCAN+rVV10": -1.77, "optB88-vdW": -1.56, "RPBE": -0.67}, {"member": "NiSi(111)", "rev-vdW-DF2": -1.57, "r²SCAN+rVV10": -1.8, "optB88-vdW": -1.59, "RPBE": -0.79}, {"member": "Ni₂Al₃(10-11)", "rev-vdW-DF2": -1.36, "r²SCAN+rVV10": -1.45, "optB88-vdW": -1.4, "RPBE": -0.7}, {"member": "Rh(111)", "rev-vdW-DF2": -1.44, "r²SCAN+rVV10": -1.63, "optB88-vdW": -1.49, "RPBE": -0.47}, {"member": "η₂-CuAl(001)", "rev-vdW-DF2": -1.42, "r²SCAN+rVV10": -1.54, "optB88-vdW": -1.49, "RPBE": -0.7}, {"member": "θ-CuAl₂(001)", "rev-vdW-DF2": -1.17, "r²SCAN+rVV10": -1.26, "optB88-vdW": -1.22, "RPBE": -0.53}, {"member": "θ-CuAl₂(101)", "rev-vdW-DF2": -1.18, "r²SCAN+rVV10": -1.36, "optB88-vdW": -1.21, "RPBE": -0.51}], "agreement": {"margin": 0.05, "all methods but RPBE": {"on_each_member's_sign": {"agree": 11, "disagree": 0}, "on_each_pair's_order": {"agree": 41, "disagree": 1, "too_close_to_tell": 13}}, "all methods": {"on_each_member's_sign": {"agree": 11, "disagree": 0}, "on_each_pair's_order": {"agree": 32, "disagree": 7, "too_close_to_tell": 16}}, "r²SCAN+rVV10 against rev-vdW-DF2": {"on_each_member's_sign": {"agree": 11, "disagree": 0}, "on_each_pair's_order": {"agree": 44, "disagree": 0, "too_close_to_tell": 11}, "mean_difference": -0.155, "mean_absolute_difference_as_percent_of_the_mean_size": 11.5, "mean_absolute_difference_in_changes_between_members_as_percent_of_their_mean_size": 36.0}, "optB88-vdW against rev-vdW-DF2": {"on_each_member's_sign": {"agree": 11, "disagree": 0}, "on_each_pair's_order": {"agree": 44, "disagree": 0, "too_close_to_tell": 11}, "mean_difference": -0.0427, "mean_absolute_difference_as_percent_of_the_mean_size": 3.2, "mean_absolute_difference_in_changes_between_members_as_percent_of_their_mean_size": 11.5}, "RPBE against rev-vdW-DF2": {"on_each_member's_sign": {"agree": 11, "disagree": 0}, "on_each_pair's_order": {"agree": 35, "disagree": 4, "too_close_to_tell": 16}, "mean_difference": 0.748, "mean_absolute_difference_as_percent_of_the_mean_size": 55.4, "mean_absolute_difference_in_changes_between_members_as_percent_of_their_mean_size": 58.7}}}]}